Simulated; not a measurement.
{"formula": "CsI3", "space_group": "Pnma", "property": "infrared spectrum", "method": {"name": "r²SCAN+rVV10, from the harmonic vibrations at Γ and the Born charges, with the response to a field in r²SCAN", "program": "dft", "known_error": "In our tests of r²SCAN on 200 measured infrared and Raman lines of 41 crystals, half of the frequencies were within 1.6% and nine in ten within 7%, soft ones worst, but no intensity was compared with a measurement."}, "notes": ["By symmetry, the optical modes are 8Ag + 4B1g + 8B2g + 4B3g, seen in Raman spectra alone; 7B1u + 3B2u + 7B3u, seen in infrared spectra alone; and 4Au, seen in neither.", "Only a few kinds of bond are examined in naming a mode's motion, so it may also stretch others.", "The lines are at their harmonic, transverse frequencies. Stability away from Γ wasn't calculated. Intensities are areas, averaged over directions and for a mole of the formula as it's written. A relative one has the largest as 100, and is null where symmetry forbids the line. Brackets give the direction of the field that is absorbed. Only the main shares of the kinetic energy are given.", "The values leave out spin–orbit coupling.", "The remaining notes are on the crystal's structure and ground state.", "The gap of a halide in r²SCAN+rVV10 is typically 25 to 35% too narrow, by our tests.", "With spin–orbit coupling a gap in r²SCAN+rVV10 is usually too narrow, so it needn't be nearer the real one than the gap without."], "caution": "Some of these results are doubtful; see the notes after them.", "values": {"infrared_active_lines": 17, "strongest_line_cm-1": 151, "its_intensity_km_per_mol": 61.0, "total_intensity_km_per_mol": 226, "highest_polar_longitudinal_frequency_cm-1": 163, "lines": [{"frequency_cm-1": 22, "symmetry": "Au", "relative_intensity": null, "raman_active": false, "kinetic_energy": "I 55%, Cs 45%"}, {"frequency_cm-1": 24, "symmetry": "B3g", "relative_intensity": null, "raman_active": true, "kinetic_energy": "I 58%, Cs 42%"}, {"frequency_cm-1": 26, "symmetry": "B1g", "relative_intensity": null, "raman_active": true, "kinetic_energy": "I 57%, Cs 43%"}, {"frequency_cm-1": 27, "symmetry": "B1u (∥ c)", "relative_intensity": 0, "raman_active": false, "kinetic_energy": "I 72%, Cs 28%", "motion": "shifts I₃ groups"}, {"frequency_cm-1": 28, "symmetry": "B2g", "relative_intensity": null, "raman_active": true, "kinetic_energy": "I 86%", "motion": "shifts I₃ groups"}, {"frequency_cm-1": 32, "symmetry": "Ag", "relative_intensity": null, "raman_active": true, "kinetic_energy": "Cs 51%, I 49%"}, {"frequency_cm-1": 33, "symmetry": "Ag", "relative_intensity": null, "raman_active": true, "kinetic_energy": "I 83%, Cs 17%", "motion": "shifts I₃ groups"}, {"frequency_cm-1": 34, "symmetry": "Au", "relative_intensity": null, "raman_active": false, "kinetic_energy": "I 100%", "motion": "shifts I₃ groups"}, {"frequency_cm-1": 36, "symmetry": "B2g", "relative_intensity": null, "raman_active": true, "kinetic_energy": "I 66%, Cs 34%", "motion": "shifts I₃ groups"}, {"frequency_cm-1": 38, "symmetry": "B3u (∥ a)", "relative_intensity": 0, "raman_active": false, "kinetic_energy": "I 85%, Cs 15%", "motion": "shifts I₃ groups"}, {"frequency_cm-1": 38, "symmetry": "B1g", "relative_intensity": null, "raman_active": true, "kinetic_energy": "I 99%", "motion": "turns I₃ groups"}, {"frequency_cm-1": 39, "symmetry": "B3g", "relative_intensity": null, "raman_active": true, "kinetic_energy": "I 100%"}, {"frequency_cm-1": 41, "symmetry": "Ag", "relative_intensity": null, "raman_active": true, "kinetic_energy": "I 63%, Cs 37%"}, {"frequency_cm-1": 42, "symmetry": "B2u (∥ b)", "relative_intensity": 6, "raman_active": false, "kinetic_energy": "I 80%, Cs 20%", "motion": "turns I₃ groups"}, {"frequency_cm-1": 48, "symmetry": "B3u (∥ a)", "relative_intensity": 18, "raman_active": false, "kinetic_energy": "Cs 63%, I 37%"}, {"frequency_cm-1": 51, "symmetry": "B1u (∥ c)", "relative_intensity": 21, "raman_active": false, "kinetic_energy": "I 57%, Cs 43%"}, {"frequency_cm-1": 53, "symmetry": "Ag", "relative_intensity": null, "raman_active": true, "kinetic_energy": "I 76%, Cs 24%"}, {"frequency_cm-1": 53, "symmetry": "B3u (∥ a)", "relative_intensity": 26, "raman_active": false, "kinetic_energy": "I 60%, Cs 40%"}, {"frequency_cm-1": 56, "symmetry": "B1u (∥ c)", "relative_intensity": 0, "raman_active": false, "kinetic_energy": "Cs 66%, I 34%"}, {"frequency_cm-1": 56, "symmetry": "B2g", "relative_intensity": null, "raman_active": true, "kinetic_energy": "Cs 51%, I 49%"}, {"frequency_cm-1": 57, "symmetry": "B2g", "relative_intensity": null, "raman_active": true, "kinetic_energy": "Cs 57%, I 43%"}, {"frequency_cm-1": 62, "symmetry": "B1u (∥ c)", "relative_intensity": 4, "raman_active": false, "kinetic_energy": "I 90%"}, {"frequency_cm-1": 62, "symmetry": "B2g", "relative_intensity": null, "raman_active": true, "kinetic_energy": "I 76%, Cs 24%"}, {"frequency_cm-1": 64, "symmetry": "Ag", "relative_intensity": null, "raman_active": true, "kinetic_energy": "I 62%, Cs 38%"}, {"frequency_cm-1": 64, "symmetry": "B3u (∥ a)", "relative_intensity": 0, "raman_active": false, "kinetic_energy": "I 73%, Cs 27%"}, {"frequency_cm-1": 69, "symmetry": "B2u (∥ b)", "relative_intensity": 20, "raman_active": false, "kinetic_energy": "I 52%, Cs 48%"}, {"frequency_cm-1": 71, "symmetry": "B1g", "relative_intensity": null, "raman_active": true, "kinetic_energy": "I 67%, Cs 33%"}, {"frequency_cm-1": 72, "symmetry": "Au", "relative_intensity": null, "raman_active": false, "kinetic_energy": "I 53%, Cs 47%"}, {"frequency_cm-1": 73, "symmetry": "B3g", "relative_intensity": null, "raman_active": true, "kinetic_energy": "Cs 56%, I 44%"}, {"frequency_cm-1": 73, "symmetry": "Au", "relative_intensity": null, "raman_active": false, "kinetic_energy": "I 92%", "motion": "bends I₃ groups"}, {"frequency_cm-1": 74, "symmetry": "B3g", "relative_intensity": null, "raman_active": true, "kinetic_energy": "I 98%", "motion": "bends I₃ groups"}, {"frequency_cm-1": 75, "symmetry": "B2u (∥ b)", "relative_intensity": 4, "raman_active": false, "kinetic_energy": "I 93%", "motion": "bends I₃ groups"}, {"frequency_cm-1": 76, "symmetry": "B1g", "relative_intensity": null, "raman_active": true, "kinetic_energy": "I 77%, Cs 23%", "motion": "bends I₃ groups"}, {"frequency_cm-1": 80, "symmetry": "B3u (∥ a)", "relative_intensity": 10, "raman_active": false, "kinetic_energy": "I 74%, Cs 26%"}, {"frequency_cm-1": 82, "symmetry": "B2g", "relative_intensity": null, "raman_active": true, "kinetic_energy": "I 80%, Cs 20%", "motion": "bends I₃ groups"}, {"frequency_cm-1": 85, "symmetry": "Ag", "relative_intensity": null, "raman_active": true, "kinetic_energy": "I 67%, Cs 33%"}, {"frequency_cm-1": 86, "symmetry": "B1u (∥ c)", "relative_intensity": 11, "raman_active": false, "kinetic_energy": "I 74%, Cs 26%", "motion": "bends I₃ groups"}, {"frequency_cm-1": 103, "symmetry": "Ag", "relative_intensity": null, "raman_active": true, "kinetic_energy": "I 99%", "motion": "stretches I–I"}, {"frequency_cm-1": 107, "symmetry": "B1u (∥ c)", "relative_intensity": 36, "raman_active": false, "kinetic_energy": "I 100%", "motion": "stretches I–I"}, {"frequency_cm-1": 107, "symmetry": "B3u (∥ a)", "relative_intensity": 29, "raman_active": false, "kinetic_energy": "I 99%", "motion": "stretches I–I"}, {"frequency_cm-1": 107, "symmetry": "B2g", "relative_intensity": null, "raman_active": true, "kinetic_energy": "I 100%", "motion": "stretches I–I"}, {"frequency_cm-1": 139, "symmetry": "Ag", "relative_intensity": null, "raman_active": true, "kinetic_energy": "I 100%", "motion": "stretches I–I antisymmetrically"}, {"frequency_cm-1": 145, "symmetry": "B1u (∥ c)", "relative_intensity": 83, "raman_active": false, "kinetic_energy": "I 99%", "motion": "stretches I–I antisymmetrically"}, {"frequency_cm-1": 149, "symmetry": "B2g", "relative_intensity": null, "raman_active": true, "kinetic_energy": "I 99%", "motion": "stretches I–I antisymmetrically"}, {"frequency_cm-1": 151, "symmetry": "B3u (∥ a)", "relative_intensity": 100, "raman_active": false, "kinetic_energy": "I 99%", "motion": "stretches I–I antisymmetrically"}]}, "structure": {"cell": {"a": 10.94, "b": 6.756, "c": 10.054}, "sites": [["Cs", "4c", 0.1724, 0.25, 0.0316], ["I", "4c", 0.1246, 0.25, 0.5486], ["I", "4c", 0.3368, 0.25, 0.3562], ["I", "4c", 0.4274, 0.25, 0.7613]], "relaxed_in": "r²SCAN+rVV10", "starting_structure": "a measured one from the Crystallography Open Database"}, "measured": ["The measured highest infrared-active phonon that isn't an LO mode is 149 cm⁻¹, by far-infrared spectroscopy (quoted by Fujisawa et al., Molecules, 2023).", "A measured frequency includes anharmonicity, which a harmonic one leaves out, and a mode that the measurement doesn't see can lie higher."], "ground_state": {"method": "r²SCAN+rVV10", "program": "dft", "energy_above_hull_meV_per_atom": 0, "magnetic_order": "none"}, "notes_on_the_results": {"notes": ["The second strongest line, at 145 cm⁻¹, is 83% as strong as the strongest, so a small error could make them change places.", "The Born charges, as means over directions and each element's atoms, are 1.35 for Cs and −0.45 for I. A line's dipole needn't follow from the mean Born charges, since their principal values run from −2.51 to 3.58 for I."]}, "run_times": {"this_property": ["r²SCAN+rVV10 finite-difference Γ-point phonons with their ground state (16 atoms, 24 k-points): 2.0 min on 16 vCPUs (AMD EPYC).", "r²SCAN DFPT permittivity and Born charges with their ground state (16 atoms, 24 k-points, further k-points of its own for the field's response): 26 s on 16 vCPUs (AMD EPYC).", "Together these used 39 vCPU-minutes."]}}